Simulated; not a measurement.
{"formula": "UMn2", "space_group": "Fd-3m", "property": "magnetic ground state among collinear orders", "method": {"name": "r²SCAN", "program": "dft", "known_error": "On compounds of Ce, Yb and the actinides in our tests, it told rightly whether a magnet has a net moment or is an antiferromagnet in 29 of 41, and gave moments to 30 of 43 that have no magnetic order. Its competing phases and elements may have used any of our builds. Put on one zero, their energies agreed within 0.13 meV per atom in nine of ten, but about one magnetic run in fifty ended in another state."}, "notes": ["The moments are spins alone, and a site's is that within a sphere whose radius is about 0.4 of its atom's shortest bond.", "The values with spin–orbit coupling rest on a further run, with no atom moved and the spins started along c. All the others leave it out. A small change in an actinide's spin doesn't show that the coupling matters little.", "Moments that are too large can reverse the polarisation's sign, as they do in iron.", "A partly filled 5f shell has several states in r²SCAN, and a calculation can end in one that is up to 0.1 eV per atom above the lowest, with another gap and another ranking of the magnetic orders. In our tests, r²SCAN's volumes for metals with moments on uranium ran from 4% too small to 7% too large.", "The moments on uranium are the spins alone, without the orbital moment, which opposes the spin and is usually as large or larger. The real moments on uranium, and their order, may be quite different, and in many such metals they vanish.", "In our tests r²SCAN made most magnetic metals' net moments too large, a few by over half. A weak moment can be several times too large, and even a large one may not be real.", "DFT can miss strong correlation in the 5f bands of uranium, so the real states at the Fermi level may be quite different.", "r²SCAN's large moments on Mn made several metals' volumes over 5% too large in our tests."], "caution": "Some of these results are doubtful; see the notes after them.", "structure": {"origin_choice": 2, "cell": {"a": 7.313}, "sites": [["U", "8a", 0.125, 0.125, 0.125], ["Mn", "16d", 0.5, 0.5, 0.5]], "relaxed_in": "r²SCAN", "starting_structure": "a measured one from the Crystallography Open Database"}, "values": {"magnetic_order": "ferrimagnetic", "kind_of_order_is_decided_in_this_method": true, "net_moment_μB_per_formula_unit": 2.9, "magnetisation_T": 0.69, "site_moments_μB": {"U": -2.5, "Mn": 3.01}, "spin_polarisation_at_fermi_level_percent": -57, "with_spin_orbit": {"sizes_of_spin_moments_μB": {"U": 2.36, "Mn": 2.98}, "net_spin_moment_μB_per_formula_unit": 2.99}, "without_it_on_the_same_k_points": {"sizes_of_spin_moments_μB": {"U": 2.5, "Mn": 3.02}, "net_spin_moment_μB_per_formula_unit": 2.93}, "list_of_orders": [{"order": "the ground state's order (spins opposed in none of the Mn–Mn pairs at 2.59 Å and all of the Mn–U pairs at 3.03 Å)", "energy_meV_per_magnetic_atom": 0}, {"order": "spins opposed in half of the Mn–Mn pairs at 2.59 Å and 3/4 of the Mn–U pairs at 3.03 Å", "energy_meV_per_magnetic_atom": 73}, {"order": "spins opposed in 1/4 of the Mn–Mn pairs at 2.59 Å and 5/8 of the Mn–U pairs at 3.03 Å (1.2 to 2.0 μB on U)", "energy_meV_per_magnetic_atom": 100}]}, "ground_state": {"method": "r²SCAN", "program": "dft", "energy_above_hull_meV_per_atom": 121}, "notes_on_the_results": {"notes": ["By their coarse meshes of k-points, the list's energies can be several meV off.", "The polarisation is averaged over about 0.1 eV, and is negative since it favours the minority spin.", "Its volume ends 6% larger than in the measured structure from which it began, which is beyond the usual error.", "Spins are parallel out to 2.59 Å, and opposed in all of the Mn–U pairs at 3.03 Å and in none of the U–U pairs at 3.17 Å.", "This is the lowest state found from ten collinear starts. The list's distances and energies, per U or Mn atom, are from rougher runs with fewer k-points, on the structure relaxed from parallel spins. Some spins of a parallel start turned over by themselves, so there is no relaxed parallel state to compare with. The list leaves out further states, from +102 up."]}}